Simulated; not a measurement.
{"formula": "Sb2Te3", "space_group": "C2/m", "property": "effective masses", "method": {"name": "r²SCAN+rVV10 without spin–orbit coupling or phonons, as the bare bands' conductivity masses, averaged over each edge's carriers at 300 K", "program": "The DFT code and BoltzTraP2 26.3.1", "known_error": "In our tests against HSE06 with spin–orbit coupling, r²SCAN's mean masses were 8% off for the electrons of 12 semiconductors and 13% off for the holes of nine, which were mostly too light."}, "notes": ["A carrier's mass is the harmonic mean over directions.", "The distance to the next band is the least at one k-point, among the states within 0.1 eV of the edge.", "Spin–orbit coupling on its heavy atoms can change the masses markedly.", "Coordinates of k are in the reciprocal axes of the conventional cell.", "The remaining notes are on the crystal's structure and ground state.", "The ground state's two gaps alone don't show whether spin–orbit coupling has inverted the bands.", "Without spin–orbit coupling, a narrow gap in r²SCAN+rVV10 of a compound of Sb, Te, Hg or Tl can be too wide as well as too narrow.", "With spin–orbit coupling a gap in r²SCAN+rVV10 is usually too narrow, unless the bands are inverted, so it needn't be nearer the real one than the gap without."], "caution": "Some of these results are doubtful; see the notes after them.", "values": {"electron_mass_mₑ": 0.17, "electron_masses_by_direction_mₑ": {"at 2° from a": 0.11, "along b": 0.17, "at 2° from the normal to the ab plane": 0.38}, "electron_density_of_states_mass_mₑ": 0.36, "effective_density_of_conduction_states_at_300_K_per_cm3": 5.5e+18, "conduction_bottom_at": "near k = (0.05, 0, 0.2)", "distance_to_the_next_conduction_band_eV": 0.4, "hole_mass_mₑ": 0.18, "hole_masses_by_direction_mₑ": {"at 38° from the normal to the ab plane": 0.12, "along b": 0.13, "at 38° from a": 1.1}, "hole_density_of_states_mass_mₑ": 0.4, "effective_density_of_valence_states_at_300_K_per_cm3": 6.3e+18, "valence_top_at": "near k = (0.52, 0, −0.05)", "distance_to_the_next_valence_band_eV": 0.41}, "measured": ["Measured on Sb2Te3 (R-3m): hole mass 0.34 m_e (lower valence band, pocket principal axis m2).", "Measured on Sb2Te3 (R-3m): hole mass 0.14 m_e (in the basal plane, lower valence band, cyclotron mass, B parallel to c).", "Measured on Sb2Te3 (trigonal, R-3m): hole mass 0.34 m_e (density-of-states).", "Measured on Sb2Te3 (R-3m): hole mass 0.049 m_e (in the basal plane, upper valence band, cyclotron mass, B parallel to c).", "Measured on Sb2Te3 (R-3m): hole mass 0.2 m_e (single crystal, in the basal plane, p-type, one type of hole, reflectivity)."], "structure": {"cell": {"a": 15.461, "b": 4.247, "c": 10.174, "beta": 95.43}, "sites": [["Sb", "4i", 0.0184, 0, 0.2856], ["Sb", "4i", 0.2352, 0, 0.6836], ["Te", "4i", 0.1697, 0, 0.1455], ["Te", "4i", 0.3638, 0, 0.5035], ["Te", "4i", 0.427, 0, 0.138]], "relaxed_in": "r²SCAN+rVV10", "starting_structure": "a calculated one from the Materials Project"}, "ground_state": {"method": "r²SCAN+rVV10", "program": "dft", "energy_above_hull_meV_per_atom": 41, "magnetic_order": "none"}, "notes_on_the_results": {"notes": ["Spin–orbit coupling may invert these bands, which would make these masses false.", "The remaining notes are on the crystal's structure and ground state.", "The crystal lies 41 meV per atom above another structure of this formula, a measured one (COD 9007590) in space group R-3m, whose strongest bonds, judged by their lengths, form layers."]}, "run_times": {"this_property": ["r²SCAN+rVV10 single point with band energies, 6 runs (10 atoms, 81 k-points): from 13 s (bands at 50 k-points) to 40 s (bands at 266 k-points) on 16 vCPUs, summing to 2.9 min.", "r²SCAN+rVV10 single point with band energies (10 atoms, 81 k-points, bands at 1 k-point): 16 s on 4 vCPUs (AMD EPYC).", "BoltzTraP2, band interpolation and Boltzmann transport (10 atoms, 4 bands, 781 irreducible k-points): 14 s on 4 vCPUs (AMD EPYC).", "Together these used 48 vCPU-minutes."]}}